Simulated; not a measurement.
{"formula": "Ba2BiInSe5", "space_group": "Cmc2_1", "property": "relaxed structure and ground state", "method": {"name": "optB86b-vdW", "program": "VASP 6.6.1", "in_general": "The crystal is relaxed with density functional theory in VASP, a plane-wave PAW code, using optB86b-vdW, a nonlocal van der Waals functional, with spin. DFT starts from a learned potential's guess (PET-MAD or PET-OMat) where that lies near the starting structure, and from the starting structure too where the guess goes far. A few collinear magnetic orders are tried wherever a moment survives, and the relaxation keeps the starting symmetry unless such an order lowers it. All this is at 0 K, for perfectly ordered crystals, without zero-point energy, spin–orbit coupling or a Hubbard U. VASP gives the energies, forces and stresses, and our own optimiser moves the atoms and the cell, with the stress corrected for the finite cutoff.", "caveats": ["Spin–orbit coupling, which is left out, may narrow or close this gap. In our tests on 266 insulators with bismuth, pooled over methods from PBE and r²SCAN to hybrids and G₀W₀, it took 0.45 eV off the gap in the median, and up to 1.7."]}, "structure": {"cell": {"a": 4.336, "b": 19.101, "c": 13.171}, "sites": [["Ba", "4a", 0, 0.1135, 0], ["Ba", "4a", 0, 0.1284, 0.3733], ["Bi", "4a", 0, 0.2169, 0.6638], ["In", "4a", 0, 0.4419, 0.2436], ["Se", "4a", 0, 0.0453, 0.6293], ["Se", "4a", 0, 0.2843, 0.016], ["Se", "4a", 0, 0.3115, 0.3222], ["Se", "4a", 0, 0.3604, 0.6845], ["Se", "4a", 0, 0.4957, 0.9166]], "relaxed_in": "optB86b-vdW", "starting_structure": "a measured one from the Crystallography Open Database", "before_relaxation": {"space_group": "Cmc2_1", "cell": {"a": 4.328, "b": 19.117, "c": 13.181}, "sites": [["Ba", "4a", 0, 0.1128, 0], ["Ba", "4a", 0, 0.1284, 0.3758], ["Bi", "4a", 0, 0.218, 0.6638], ["In", "4a", 0, 0.4408, 0.2426], ["Se", "4a", 0, 0.0444, 0.6325], ["Se", "4a", 0, 0.2837, 0.0185], ["Se", "4a", 0, 0.3123, 0.321], ["Se", "4a", 0, 0.3587, 0.6855], ["Se", "4a", 0, 0.4965, 0.9127]]}}, "values": {"volume_Å3_per_atom": 30.3, "density_g_per_cm3": 6.05, "formation_energy_eV_per_atom": -1.272, "band_gap_eV": 0.98, "least_direct_gap_eV": 1.13, "magnetic_order": "none"}, "measured": ["Measured at an unlisted temperature: a = 4.328 Å, b = 19.117 Å and c = 13.181 Å (Lin et al., Journal of Materials Chemistry, 2012; COD 7215114). The relaxed volume is the same. In the measured cell, the relaxed fractional coordinates put every atom within 0.06 Å of its measured place."], "notes_on_the_results": {"notes": ["Relaxed Ba₂BiInSe₅: space group Cmc2_1, 18 atoms in the primitive cell, 30.30 Å³ per atom, 6.05 g/cm³", "Neighbours: Ba1 and Ba2 have 8 Se at 3.26 to 3.73 Å. Bi has 6 Se at 2.76 to 3.31 Å [BiSe₆ octahedron, uneven bonds, angles 84 to 96°]. In has 4 Se (1 at 2.57, 2 at 2.65 and 1 at 2.70 Å) [InSe₄ tetrahedron, angles 95 to 117°]. Se1 has 2 In at 2.65 Å (110° apart), 1 Bi at 3.31 Å and 2 Ba at 3.48 and 3.73 Å. Se2 has 2 Bi at 2.91 Å (96° apart) and 3 Ba (1 at 3.27 and 2 at 3.32 Å). Se3 has 1 In at 2.70 Å, 2 Bi at 3.06 Å and 3 Ba (2 at 3.50 and 1 at 3.56 Å). Se4 has 1 Bi at 2.76 Å and 4 Ba (2 at 3.29 and 2 at 3.31 Å). Se5 has 1 In at 2.57 Å and 4 Ba (2 at 3.26 and 2 at 3.31 Å). The shortest Bi–In distance is 3.87 Å.", "Formation energy: −1.272 eV per atom, from bcc Ba (space group Im-3m), rhombohedral Bi (space group R-3m), tetragonal In (space group I4/mmm) and trigonal Se (space group P3_121).", "Magnetism: no moments survive from a start with parallel spins.", "Band gap (optB86b-vdW): 0.98 eV, indirect, from a point near k = (0.27, 1, 0) to Γ. The least direct gap is 1.13 eV, at Γ. Spin–orbit coupling, which is left out, may narrow or close this gap. In our tests on 266 insulators with bismuth, pooled over methods from PBE and r²SCAN to hybrids and G₀W₀, it took 0.45 eV off the gap in the median, and up to 1.7. Here k is in the reciprocal axes of the conventional cell."]}, "run_times": {"this_calculation": ["VASP, optB86b-vdW single point, 2 runs (18 atoms): 1.8 min (10 k-points, spin-polarised, light settings) and 2.7 min (40 k-points) on 32 vCPUs.", "The learned potential PET-OMat, finite-difference Hessian to precondition DFT's relaxation (18 atoms): 9 s on 4 vCPUs (AMD EPYC).", "VASP, optB86b-vdW relaxation (18 atoms, 10 k-points, 4 steps): 4.1 min on 32 vCPUs (Intel Xeon).", "VASP, optB86b-vdW single point with band energies (18 atoms, 20 k-points, bands at 64 k-points): 6.4 min on 32 vCPUs (Intel Xeon).", "Together these used 8.0 vCPU-hours."]}}